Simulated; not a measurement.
{"formula": "TaSi2", "space_group": "P6_222", "property": "dilute substitutional solute", "of": {"solute": "Ca"}, "method": {"name": "r²SCAN supercell, relaxed in a fixed cell and corrected for its strain", "program": "dft", "known_error": "In pure non-magnetic metals, plain r²SCAN missed 22 measured heats of solution by 0.13 eV on average and up to 0.5, 32 changes of volume by 0.6 Å³ and up to 3.8, with transition metals' the worst, and 18 bindings with a vacancy by 0.07 eV and up to 0.2, and all three heats at saturation were 0.3 to 0.7 eV too high; no compound was checked."}, "notes": ["One atom of Ca took the place of one of Ta or Si in a supercell of 72 atoms that repeats every 9.6 Å, and the atoms were relaxed in the fixed cell. Each of two unlike sites was calculated.", "No site between the atoms was calculated. Each relaxation kept its starting symmetry, so a lower form with less would have been missed. Zero-point motion and the entropy of vibrations are left out.", "The values leave out spin–orbit coupling."], "caution": "Some of these results are doubtful; see the notes after them.", "values": {"replaces": "Ta", "heat_of_solution_from_its_element_eV": 1.67, "chemical_potential_of_the_replaced_atom_for_that_heat_from_its_element_eV": -1.38, "heat_of_solution_at_saturation_eV": 2.97, "change_of_volume_Å3_per_solute_atom": 9.9, "strongest_binding_with_a_neighbouring_vacancy_eV": 0.5, "that_vacancy_is_of": "Si"}, "structure": {"cell": {"a": 4.78, "c": 6.555}, "sites": [["Ta", "3c", 0.5, 0, 0], ["Si", "6i", 0.1583, 0.3166, 0]], "relaxed_in": "r²SCAN", "starting_structure": "a calculated one from the Materials Project"}, "ground_state": {"method": "r²SCAN", "program": "dft", "energy_above_hull_meV_per_atom": 0, "magnetic_order": "none"}, "notes_on_the_results": {"notes": ["Its heat of solution on Ta is 1.67 eV, counted from fcc Ca (space group Fm-3m). That is for the growth of the host that favours the solute most, with a chemical potential, counted from the element at 0 K, of −1.38 eV for Ta, in equilibrium with elemental Si. It would be 3.33 eV on Si, in the growth that favours each. So those differences aren't site preferences. In a growth in which the host is poorest in Ta, the Ca prefers the site of Ta to that of Si by 1.88 eV. In a growth in which the host is poorest in Si, the Ca prefers the site of Ta to that of Si by 1.21 eV. At saturation the heat on Ta is 2.97 eV, with chemical potentials, counted from the elements at 0 K, of −1.15 eV for Ca and −1.24 eV for Ta, in equilibrium with solid CaSi₂ from the Materials Project. The higher that is, the less dissolves.", "Relaxing moves the nearest atoms: 10 Si by 0.05 Å outwards on average. By the cell's stress and the host's bulk modulus, each atom of Ca would swell the crystal by 9.9 Å³, or 69% of a mean atom's volume. For the fixed cell's strain, 0.04 eV has been taken off its energy there. For so large a misfit, larger cells changed the heats by up to 0.2 eV in our tests. No moment was put on the solute.", "Its binding energy with a vacancy of Si at 2.60 Å is 0.50 eV, so they attract. There the Ca, which is on Ta, moves 0.35 Å towards the empty site. With other neighbours it is 0.39 eV for Si at 2.73 Å, 0.04 eV for Si at 2.83 Å and −0.47 eV for Ta at 3.24 Å. Each is counted from the solute and the vacancy in cells of their own, with every cell corrected for its strain. A lone vacancy takes 2.02 eV on Si and 2.12 eV on Ta, in the growth for which the heat of solution is given."]}, "run_times": {"this_property": ["Choice of a supercell: 3 s on 16 vCPUs (AMD EPYC).", "r²SCAN single point, 3 runs (9 atoms, 1,440 k-points): 17 to 19 s each on 4 vCPUs (AMD EPYC), summing to 53 s.", "r²SCAN single point, 16 runs: from 61 s (72 atoms, 18 k-points, spin-polarised) to 6.0 min (71 atoms, 180 k-points) on 16 vCPUs (AMD EPYC), summing to 42 min.", "r²SCAN relaxation in a fixed cell, 16 runs (18 k-points): from 38 s (72 atoms, 4 steps) to 82 s (71 atoms, 7 steps) on 16 vCPUs, summing to 15 min.", "Together these used 15 vCPU-hours.", "Its runs, timed or not, include those on the perfect crystal, but not any shared ones behind its elements' energies and its competing phases."]}}